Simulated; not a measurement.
{"formula": "LiTl2PaS4", "space_group": "P2/m", "property": "spin–orbit splittings at the band edges", "method": {"name": "r²SCAN with spin–orbit coupling", "program": "dft", "known_error": "In our tests on 11 semiconductors with no atom heavier than tellurium, r²SCAN's split-off energies were typically 5% under the measured ones (in Carrier and Wei, arXiv:cond-mat/0403409), while its gaps are usually too narrow, and its spin splittings have had only one test against measurement (Sakano et al., arXiv:1205.3005)."}, "notes": ["The bands, and so the gap, were made self-consistent with spin–orbit coupling, with no atom moved.", "The crystal has an inversion, which with time reversal keeps every level twofold, so no band's spins are split.", "Coordinates of k are in the reciprocal axes of the conventional cell.", "The remaining notes are on the crystal's structure and ground state.", "Few compounds of Pa have been made, so a missing competing phase is likelier than usual.", "Without spin–orbit coupling, a narrow gap in r²SCAN+rVV10 of a compound of Sb, Te, Hg or Tl can be too wide as well as too narrow.", "With spin–orbit coupling a gap in r²SCAN+rVV10 is usually too narrow, so it needn't be nearer the real one than the gap without."], "values": {"r²SCAN_gap_without_the_coupling_eV": 1.17, "r²SCAN_gap_with_the_coupling_eV": 0.95, "valence_top_at": "zone-boundary point k = (0, 0, 0.5)", "conduction_bottom_at": "zone-boundary point k = (0.5, 0.5, −0.5)", "valence_spin_splitting_meV": 0, "valence_spin_splitting_coefficient_α_eV_Å": 0, "conduction_spin_splitting_meV": 0, "conduction_spin_splitting_coefficient_α_eV_Å": 0}, "structure": {"cell": {"a": 6.518, "b": 4.062, "c": 7.757, "beta": 106.9}, "sites": [["Li", "1a", 0, 0, 0], ["Tl", "1f", 0, 0.5, 0.5], ["Tl", "1g", 0.5, 0, 0.5], ["Pa", "1e", 0.5, 0.5, 0], ["S", "2m", 0.2691, 0, 0.8059], ["S", "2n", 0.2505, 0.5, 0.1986]], "relaxed_in": "r²SCAN+rVV10", "starting_structure": "a calculated one from the Alexandria database"}, "ground_state": {"method": "r²SCAN+rVV10", "program": "dft", "energy_above_hull_meV_per_atom": 0, "magnetic_order": "none"}, "notes_on_the_results": {"notes": ["Without the coupling, neither edge is a threefold level that lies clear of the other bands, so no split-off energy is given."]}, "run_times": {"this_property": ["r²SCAN single point, 2 runs (8 atoms): 6 s (200 k-points) and 10 s (50 k-points) on 4 vCPUs.", "r²SCAN single point with band energies, 3 runs (8 atoms, 50 k-points): from 4 s (bands at 15 k-points) to 19 s (bands at 37 k-points) on 4 vCPUs, summing to 31 s.", "r²SCAN+SOC single point with band energies (8 atoms, 50 k-points, with a search for the band edges over many further k-points): 6 s on 16 vCPUs (AMD EPYC).", "Together these used 4.7 vCPU-minutes."]}}